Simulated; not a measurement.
{"formula": "ZrSe2", "space_group": "P-3m1", "property": "core-level shift in X-ray photoemission", "of": {"line": "Se 3d", "reference": "2H-NbSe₂, in space group 194"}, "method": {"name": "r²SCAN without spin–orbit coupling, with a core electron taken out of one atom in a supercell of 54 atoms, and the valence electrons relaxed (ΔSCF). Our own script subtracts the reference crystal's result", "program": "VASP 6.6.1, with our DFT code and pydefect 0.10.1 for a charged supercell's images", "known_error": "In our tests on 31 lines of mostly covalent crystals with a gap and no oxygen or halogen, it missed the measured shifts by 0.3 eV on average, usually too high, and by about 0.9 in diamond, AlN and ZnS, while in ionic oxides most shifts were about 1 eV too high."}, "notes": ["The hole leaves the supercell charged. The screening part includes a correction of +0.16 eV for its periodic images, with the electrons' permittivity of 6.5 to 12.8 that our DFT code gives in r²SCAN.", "Counted from the valence band's top, as the known error's measurements of such crystals are too, a shift tells as much of that top as of the atom's charge. Counted from the Fermi level, as most spectra are, the line would lie higher by up to that top's real distance from the conduction band. The top is r²SCAN's, whose error differs between kinds of state, so a small shift between two crystals with unlike tops may be the functional's.", "A positive shift is a higher binding energy than the reference's. The initial-state part is from the level's depth in the ground state, and the screening part is positive where the hole is screened less well than in the reference. Satellites, vibrations and surfaces are left out.", "The level's depth is from the crystal's own cell, and the screening part from two runs of the supercell with the same settings, with the hole and without. There the hole's atom is a species of its own, and the others may have softer PAW files.", "The reference was calculated at its measured structure."], "caution": "The crystal's structure or ground state is in some doubt; see the notes after the results.", "structure": {"cell": {"a": 3.788, "c": 6.183}, "sites": [["Zr", "1a", 0, 0, 0], ["Se", "2d", "1/3", "2/3", 0.2537]], "relaxed_in": "r²SCAN+rVV10", "starting_structure": "a calculated one from the Materials Project"}, "values": {"binding_energy_from_the_valence_band_top_eV": 53.18, "binding_energy_shift_eV": 0.08, "initial_state_part_eV": -0.42, "screening_part_eV": 0.5, "counted_from": "the valence band's top", "reference_counted_from": "the Fermi level"}, "ground_state": {"method": "r²SCAN+rVV10", "program": "our DFT code", "energy_above_hull_meV_per_atom": 0, "magnetic_order": "none"}, "notes_on_the_results": {"notes": ["The remaining notes are on the crystal's structure and ground state.", "At its size, the gap in r²SCAN+rVV10 is typically 20 to 40% too narrow, by our tests, and can be under half the real one."]}, "run_times": {"this_property": ["Our DFT code, r²SCAN DFPT permittivity and Born charges with their ground state (3 atoms, 450 k-points, 450-point k-mesh for the density and further k-points of its own for the field's response): 23 s on 4 vCPUs (AMD EPYC).", "pydefect, image-charge correction: 3 s on 4 vCPUs (Intel Xeon).", "Its runs, timed or not, include those on its reference."]}}